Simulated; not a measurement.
{"formula": "CsRbZnSn", "space_group": "P2_1/m", "property": "relaxed structure and formation energy", "method": {"name": "r²SCAN", "program": "dft", "known_error": "On alloys and other crystals with few anions or none in our tests, it missed measured formation enthalpies by 0.05 eV per atom and volumes by 1.5% on average. Its competing phases and elements may have used any of our builds. Put on one zero, their energies agreed within 0.13 meV per atom in nine of ten, but about one magnetic run in fifty ended in another state."}, "notes": ["A learned potential took the relaxation's first steps, and DFT finished it. No distortion of lower symmetry was looked for, except any that an order of spins or orbitals brings, so the crystal may be unstable against one.", "The values with spin–orbit coupling rest on a further run, with no atom moved. All the others leave it out.", "The hull is built from a list of measured and predicted phases of these elements, in the same method. Most of those were relaxed by a learned potential and then loosely by DFT, which in a few left the potential's cell as it was.", "The formation energy is relative to bcc Cs, bcc Rb, hcp Zn and grey Sn.", "Our list of phases has no other structure of this formula, so none was compared."], "caution": "Some of these results are doubtful; see the notes after them.", "values": {"formation_energy_eV_per_atom": -0.249, "energy_above_hull_meV_per_atom": 0, "cohesive_energy_eV_per_atom": 1.79, "band_gap_eV": 0.65, "gap_is_direct": true, "least_direct_gap_eV": 0.65, "density_g_per_cm3": 4.02, "volume_Å3_per_atom": 41.58, "magnetic_order": "none", "formation_energy_with_spin_orbit_eV_per_atom": -0.25, "band_gap_with_spin_orbit_eV": 0.66, "least_direct_gap_with_spin_orbit_eV": 0.66, "dimensions_of_bonding": 3, "is_polar": false, "nearest_neighbours_Å": {"Zn–Sn": 2.58, "Rb–Sn": 3.84, "Cs–Zn": 3.87}, "neighbours": {"Cs": "4 Zn (2 at 3.87 and 2 at 4.09 Å), 5 Rb (4 at 3.93 to 4.30 and 1 at 4.93 Å), 4 Sn (1 at 4.15, 1 at 4.19 and 2 at 4.32 Å) and 2 Cs at 4.17 Å [1 more Sn at 4.96 Å]", "Rb": "4 Sn (2 at 3.84, 1 at 3.87 and 1 at 3.89 Å), 2 Zn at 3.89 Å, 5 Cs (4 at 3.93 to 4.30 and 1 at 4.93 Å) and 2 Rb at 4.42 Å [2 more Zn at 4.91 Å]", "Zn": "2 Sn at 2.58 Å (180° apart), 2 Zn at 3.40 Å, 4 Cs (2 at 3.87 and 2 at 4.09 Å) and 2 Rb at 3.89 Å", "Sn": "2 Zn at 2.58 Å (83° apart), 4 Rb (2 at 3.84, 1 at 3.87 and 1 at 3.89 Å) and 4 Cs (1 at 4.15, 1 at 4.19 and 2 at 4.32 Å) [1 more Cs at 4.96 Å]"}, "lowest_mixture_of_other_formulas": [{"formula": "Cs2ZnSn", "space_group": "Cmcm", "share_of_atoms": 0.5, "formation_energy_eV_per_atom": -0.258, "structure_is_from": "OQMD"}, {"formula": "Rb2ZnSn", "space_group": "Cmcm", "share_of_atoms": 0.5, "formation_energy_eV_per_atom": -0.234, "structure_is_from": "OQMD"}], "energy_above_that_mixture_meV_per_atom": -3}, "structure": {"cell": {"a": 6.786, "b": 6.809, "c": 7.674, "beta": 110.26}, "sites": [["Cs", "2e", 0.454, 0.25, 0.8332], ["Rb", "2e", 0.7987, 0.25, 0.5144], ["Zn", "2a", 0, 0, 0], ["Sn", "2e", 0.1976, 0.25, 0.2521]], "relaxed_in": "r²SCAN", "before_relaxation": {"source": "a calculated one from the Open Quantum Materials Database", "space_group": "P2_1/m", "cell": {"a": 7.164, "b": 6.974, "c": 7.29, "beta": 109.76}, "sites": [["Cs", "2e", 0.4918, 0.25, 0.8259], ["Rb", "2e", 0.8288, 0.25, 0.4955], ["Zn", "2a", 0, 0, 0], ["Sn", "2e", 0.2299, 0.25, 0.2418]]}}, "notes_on_the_results": {"notes": ["With a gap as narrow as this crystal's, r²SCAN can put the wrong valley lowest, as it does in Ge.", "No moments survive from a start with parallel spins.", "The band gap is direct, at Γ.", "At its size, the gap in r²SCAN is typically 20 to 40% too narrow, by our tests, and can be under half the real one."]}, "run_times": {"relaxation_and_ground_state": ["The learned potential PET-MAD, first guess at the structure, which DFT may not use (8 atoms): 10 s on 4 vCPUs (AMD EPYC).", "r²SCAN single point, 3 runs (8 atoms): from 6 s (36 k-points) to 13 s (128 k-points) on 4 vCPUs (AMD EPYC), summing to 30 s.", "r²SCAN relaxation, 2 runs (8 atoms): 10 s (60 k-points, 7 steps) and 12 s (120 k-points, 2 steps) on 16 vCPUs (AMD EPYC).", "r²SCAN single point with band energies (8 atoms, 72 k-points, bands at 126 k-points): 9 s on 16 vCPUs (AMD EPYC).", "r²SCAN single point with band energies (8 atoms, 72 k-points, bands at 15 k-points): 11 s on 4 vCPUs (AMD EPYC).", "r²SCAN+SOC single point with band energies (8 atoms, 36 k-points, bands at 13 k-points): 7 s on 16 vCPUs (AMD EPYC).", "Together these used 14 vCPU-minutes."]}}